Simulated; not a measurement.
{"formula": "HfZrGeC", "space_group": "P-6m2", "property": "plasma frequency and Fermi velocity", "method": {"name": "r²SCAN", "program": "The DFT code and BoltzTraP2 26.3.1", "known_error": "In our tests on 28 metals, its plasma frequencies missed the measured ones by 13% in the median and were mostly too high, most of all in the magnets Fe and FeSn, at 1.7 and 2.6 times the measured."}, "notes": ["BoltzTraP2 interpolated the bands from 882 irreducible k-points. The sums over the Fermi surface are at 300 K, without spin–orbit coupling. The plasma frequency is Drude's, unscreened. All electrons are taken to have one mean free path λ, which isn't calculated. Correlations that make electrons heavier are left out."], "structure": {"cell": {"a": 3.318, "c": 13.588}, "sites": [["Hf", "2g", 0, 0, 0.3449], ["Zr", "2h", "1/3", "2/3", 0.159], ["Ge", "1a", 0, 0, 0], ["Ge", "1d", "1/3", "2/3", 0.5], ["C", "2i", "2/3", "1/3", 0.2554]], "relaxed_in": "r²SCAN", "starting_structure": "a calculated one from the Open Quantum Materials Database"}, "values": {"plasma_frequency_eV": 4.46, "rms_fermi_velocity_1e5_m_per_s": 5.97, "resistivity_times_mean_free_path_1e-16_ohm_m2": 16.1, "lowest_plasma_frequency_eV": 3.08, "highest_plasma_frequency_eV": 5.01, "resistivity_times_mean_free_path_along_best_axis_1e-16_ohm_m2": 13.5, "resistivity_times_mean_free_path_along_worst_axis_1e-16_ohm_m2": 26.5}, "ground_state": {"method": "r²SCAN", "program": "dft", "energy_above_hull_meV_per_atom": 84, "magnetic_order": "none"}, "notes_on_the_results": {"notes": ["The plasma frequency is 5.01 eV in the ab plane and 3.08 along c, with a root mean square of 4.46. On their own k-mesh, these sums have 0.35 states per eV and atom at the Fermi level.", "The resistivity times λ is 13.5 × 10⁻¹⁶ Ω m² in the ab plane and 26.5 along c, with a harmonic mean of 16.1."]}, "run_times": {"this_property": ["r²SCAN single point with band energies, 2 runs (8 atoms, 432 k-points): 21 s (bands at 72 k-points) and 26 s (bands at 132 k-points) on 4 vCPUs (AMD EPYC).", "r²SCAN single point with band energies, 5 runs (8 atoms, 432 k-points): from 11 s (bands at 320 k-points) to 22 s (bands at 882 k-points) on 16 vCPUs (AMD EPYC), summing to 84 s.", "BoltzTraP2, band interpolation and Boltzmann transport, 4 runs (8 atoms, 7 bands): from 9 s (72 irreducible k-points) to 13 s (882 irreducible k-points) on 4 vCPUs (AMD EPYC), summing to 43 s.", "Together these used 28 vCPU-minutes."]}}